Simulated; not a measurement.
{"formula": "Na5Li3Br8", "space_group": "R-3m", "property": "spin–orbit splittings at the band edges", "method": {"name": "r²SCAN with spin–orbit coupling", "program": "dft", "known_error": "In our tests on 11 semiconductors with no atom heavier than tellurium, r²SCAN's split-off energies were typically 5% under the measured ones (in Carrier and Wei, arXiv:cond-mat/0403409), while its gaps are usually too narrow, and its spin splittings have had only one test against measurement (Sakano et al., arXiv:1205.3005)."}, "notes": ["The bands, and so the gap, were made self-consistent with spin–orbit coupling, with no atom moved.", "The crystal has an inversion, which with time reversal keeps every level twofold, so no band's spins are split.", "The remaining notes are on the crystal's structure and ground state.", "The gap of a halide in r²SCAN is typically 25 to 35% too narrow, by our tests."], "caution": "Some of these results are doubtful; see the notes after them.", "values": {"r²SCAN_gap_without_the_coupling_eV": 5.2, "r²SCAN_gap_with_the_coupling_eV": 5.03, "valence_top_at": "Γ", "conduction_bottom_at": "Γ", "valence_spin_splitting_meV": 0, "valence_spin_splitting_coefficient_α_eV_Å": 0, "conduction_spin_splitting_meV": 0, "conduction_spin_splitting_coefficient_α_eV_Å": 0}, "structure": {"cell": {"a": 8.166, "c": 20.096}, "sites": [["Na", "3a", 0, 0, 0], ["Na", "3b", 0, 0, 0.5], ["Na", "9d", 0.5, 0, 0.5], ["Li", "9e", 0.5, 0, 0], ["Br", "6c", 0, 0, 0.2559], ["Br", "18h", 0.1624, 0.8376, 0.5876]], "relaxed_in": "r²SCAN", "starting_structure": "a calculated one from the Alexandria database"}, "ground_state": {"method": "r²SCAN", "program": "dft", "energy_above_hull_meV_per_atom": 15, "magnetic_order": "none"}, "notes_on_the_results": {"notes": ["Without the coupling, the valence edge at Γ has three levels within 9.2 meV. With it, the second pair of levels there lies 6.1 meV lower than the first, and the third 288 meV lower. The closest fit to one threefold level has a split-off energy of 284 meV. That doesn't count as a value, since without the coupling another level lies only 269 meV beyond them, and may be among those pairs.", "Without the coupling, the conduction edge isn't a threefold level that lies clear of the other bands, so it gets no split-off energy."]}, "run_times": {"this_property": ["r²SCAN+SOC single point with band energies (16 atoms, 3×3×3 k-mesh, with a search for the band edges over many further k-points): 14 s on 16 vCPUs (Intel Xeon)."]}}